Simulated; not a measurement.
{"formula": "AgInTeSe", "space_group": "I2_12_12_1", "property": "Pockels effect", "method": {"name": "r²SCAN perturbation theory for χ⁽²⁾, the Raman tensors and the Born charges, and r²SCAN+rVV10 finite displacements for the vibrations at Γ, in a clamped cell at 0 K and at low optical frequency", "program": "The DFT code, with our own scripts for combining those by Veithen, Gonze and Ghosez's formula", "known_error": "The error of these figures isn't known, since our tests against measurement counted no such run."}, "notes": ["The values leave out spin–orbit coupling.", "The remaining notes are on the crystal's structure and ground state.", "r²SCAN+rVV10 puts Cu's and Ag's filled d levels too high, so such a compound's gap is typically 0.6 to 1.1 eV too narrow, and can close.", "With spin–orbit coupling a gap in r²SCAN+rVV10 is usually too narrow, so it needn't be nearer the real one than the gap without."], "caution": "Some of these results are doubtful; see the notes after them.", "structure": {"cell": {"a": 6.239, "b": 6.37, "c": 12.242}, "sites": [["Ag", "4c", 0, 0.25, 0.1101], ["In", "4c", 0, 0.25, 0.6203], ["Te", "4a", 0.7618, 0, 0.25], ["Se", "4b", 0.25, 0.9871, 0]], "relaxed_in": "r²SCAN+rVV10", "starting_structure": "a calculated one from the Materials Project"}, "values": {"largest_r_pm_per_V": null, "largest_n3r_pm_per_V": null, "largest_n3r_over_the_permittivity_along_the_field_pm_per_V": null}, "ground_state": {"method": "r²SCAN+rVV10", "program": "dft", "energy_above_hull_meV_per_atom": 11, "magnetic_order": "none"}, "notes_on_the_results": {"notes": ["This run failed a check, so its figures are only in these notes, as calculated, and aren't given as values. In r²SCAN+rVV10 the least direct gap is only 0.46 eV, under our limit of 0.7 eV, below which a response of third order depends strongly on the gap, and may not be converged.", "The electrons' response keeps r²SCAN's own gap, which is about 0.5 eV on its k-mesh, though a mesh can miss the band edges. The cell is clamped, as above its acoustic resonances, so the part that a piezoelectric strain adds is left out.", "r in pm/V, with its electrons' and its ions' parts in brackets, and x, y and z along a, b and c: r₅₂ = −6.31 (−4.88, −1.43), r₄₁ = −6.26 (−4.98, −1.28), r₆₃ = −5.43 (−4.99, −0.44), and symmetry gives the rest.", "The largest coefficient for any polarisation of the light and direction of the field is 6.97 pm/V, for light polarised at θ = 52° from z and φ = 45° from x, and a field at θ = 61° from z and φ = 46° from x. The clamped permittivity along that field is 11.9.", "Of that coefficient, taken as positive, the electrons give +5.68 pm/V and the ions +1.29. The ions' largest parts come from the vibrations at 151 cm⁻¹ (+0.42 pm/V, with its kinetic energy 66% on Se and 29% on Ag) and 133 cm⁻¹ (+0.36 pm/V, with 61% on Te and 38% on Ag).", "The electrons' refractive index n at low frequency is 3.030 for light polarised along a, 3.000 along b and 3.033 along c. A field E changes the refractive index n by −n³rE/2.", "The product n³r reaches 192 pm/V, for about the same light and field as r.", "The ratio of n³r to the clamped permittivity along the field reaches 16.2 pm/V, for about the same light and field as r."]}, "run_times": {"this_property": ["r²SCAN DFPT Raman tensors and χ⁽²⁾ with their ground state (8 atoms, 4×4×4 k-mesh, 7×7×7 k-mesh for the density and further k-points of its own for the field's response): 18 min on 16 vCPUs (AMD EPYC).", "r²SCAN+rVV10 finite-difference Γ-point phonons with their ground state (8 atoms, 147 k-points): 90 s on 16 vCPUs (AMD EPYC).", "r²SCAN DFPT permittivity and Born charges with their ground state (8 atoms, 147 k-points, further k-points of its own for the field's response): 73 s on 16 vCPUs (AMD EPYC).", "Together these used 5.5 vCPU-hours."]}}